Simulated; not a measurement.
{"formula": "RhPS4", "space_group": "P-1", "property": "lattice thermal conductivity", "of": {"temperature_K": 600}, "method": {"name": "the phonons' Boltzmann equation with three-phonon, four-phonon and isotope scattering, and wave-like tunnelling between branches, on forces from r²SCAN+rVV10", "program": "The DFT code, phono3py 4.13 and FourPhonon 1.3, with our own scripts for the force constants", "known_error": "In our test of r²SCAN+rVV10 near 300 K on 14 crystals of layers or chains, and none of molecules, it was typically a factor of 1.4 from the measured value, and mostly too high."}, "notes": ["The crystal is taken as perfectly ordered, and any mixing of its elements on one kind of site, as in a solid solution, would usually lower the conductivity, and greatly if their masses differ widely.", "The conductivity is a mean over directions, for the perfect lattice as it is at 0 K, whether or not that survives to this temperature.", "The force constants were fitted to the forces in 142 randomly displaced supercells, with Born charges found by perturbation theory with r²SCAN.", "Across weak bonds the value is the least sure: in three layered crystals, other random supercells moved it by 11 to 24%, and the ratio of the best direction to the worst by up to 37%.", "The strongest bonds set the cubic forces' share, which says little of a loosely held atom.", "The carriers' medians are weighted by the heat that each mode carries, and that of the free path needn't be the product of the other two. These medians follow whichever modes still carry the heat, so more scattering can raise them.", "The carriers' speed along a direction is only its part that way, and the figures that name no direction are of the mean.", "Branches are counted from the lowest at each wavevector.", "The phonons' mesh has 729 wavevectors, and a listed mode's share of the heat is that of all its equivalent wavevectors together. The modes nearest Γ also stand for the longer waves that the mesh misses, so their shares, and those of the lowest frequencies, depend on the mesh.", "Tunnelling between branches is in the conductivity, and is left out of the shares of the heat and of the medians.", "An element's sites are numbered in the order in which the structure lists them.", "Wavevectors q are in the reciprocal axes of the conventional cell.", "The remaining notes are on the crystal's structure and ground state.", "The gap in r²SCAN+rVV10 is typically 20 to 30% too narrow, by our tests."], "values": {"conductivity_W_per_m_K": 4.0, "conductivity_by_axis_W_per_m_K": {"a": 11, "b": 0.69, "c": 0.89}, "principal_conductivities_W_per_m_K": [0.53, 0.79, 11], "isotopically_pure_conductivity_W_per_m_K": 4.0, "conductivity_in_100_nm_grains_W_per_m_K": 3.0, "conductivity_by_axis_within_one_100_nm_grain_W_per_m_K": {"a": 8.1, "b": 0.56, "c": 0.73}, "frequency_below_which_heat_is_carried_in_100_nm_grains_cm-1": {"50%": 63, "90%": 165}, "percent_of_heat_by_the_lowest_three_branches_in_100_nm_grains": 56, "lattice_thermal_diffusivity_mm2_per_s": 2.2, "isochoric_heat_capacity_MJ_per_m3_K": 1.84, "heat_carriers": {"median_free_path_nm": 22, "median_speed_km_per_s": 3.3, "median_lifetime_ps": 5.7, "percent_of_heat_capacity_that_carries_half_the_heat": 1.5}, "heat_carriers_along_the_best_direction": {"median_speed_km_per_s": 4.2, "median_lifetime_ps": 5.3, "percent_of_heat_capacity_that_carries_half_the_heat": 1.1}, "heat_carriers_along_the_worst_direction": {"median_speed_km_per_s": 1.1, "median_lifetime_ps": 7.8, "percent_of_heat_capacity_that_carries_half_the_heat": 0.46}, "frequency_below_which_heat_is_carried_cm-1": {"50%": 49, "90%": 163}, "percent_of_heat_by_frequency_cm-1": {"0 to 60": 57, "60 to 80": 6, "80 to 100": 14, "100 to 120": 4, "120 to 140": 3, "140 to 160": 3, "160 to 180": 8, "over 180": 4}, "percent_of_heat_by_branch": {"1": 11, "2": 16, "3": 37, "4": 14, "5": 1, "6": 3, "7 to 36": 18}, "modes_that_carry_the_most_heat": [{"branch": 3, "at": "q = (1/9, 0, 0)", "equivalent_wavevectors": 2, "frequency_cm-1": 42, "speed_km_per_s": 6.4, "lifetime_ps": 31, "percent_of_heat": 3.2}, {"branch": 3, "at": "q = (1/9, −1/9, 0)", "equivalent_wavevectors": 2, "frequency_cm-1": 41, "speed_km_per_s": 6.1, "lifetime_ps": 29, "percent_of_heat": 2.2}, {"branch": 3, "at": "q = (1/9, 0, −1/9)", "equivalent_wavevectors": 2, "frequency_cm-1": 42, "speed_km_per_s": 6.1, "lifetime_ps": 23, "percent_of_heat": 2.0}, {"branch": 3, "at": "q = (1/9, 1/9, −1/9)", "equivalent_wavevectors": 2, "frequency_cm-1": 43, "speed_km_per_s": 6.3, "lifetime_ps": 24, "percent_of_heat": 1.8}, {"branch": 3, "at": "q = (1/9, −1/9, 1/9)", "equivalent_wavevectors": 2, "frequency_cm-1": 43, "speed_km_per_s": 6.2, "lifetime_ps": 25, "percent_of_heat": 1.7}, {"branch": 3, "at": "q = (1/9, 1/9, 0)", "equivalent_wavevectors": 2, "frequency_cm-1": 44, "speed_km_per_s": 6.2, "lifetime_ps": 18, "percent_of_heat": 1.4}, {"branch": 3, "at": "q = (1/9, 0, 1/9)", "equivalent_wavevectors": 2, "frequency_cm-1": 45, "speed_km_per_s": 6.1, "lifetime_ps": 17, "percent_of_heat": 1.1}, {"branch": 3, "at": "q = (−1/9, 1/9, 1/9)", "equivalent_wavevectors": 2, "frequency_cm-1": 42, "speed_km_per_s": 5.6, "lifetime_ps": 17, "percent_of_heat": 1.0}], "heat_capacity_weighted_anharmonic_linewidth_percent_of_frequency": 2.6, "that_linewidth_without_four_phonon_scattering_percent": 1.5, "cubic_forces_at_classical_thermal_displacements_percent_of_harmonic": 22, "four_phonon_percent_of_heat_carrying_phonons_scattering": 13, "tunnelling_percent_of_conductivity": 5}, "structure": {"cell": {"a": 5.853, "b": 6.547, "c": 6.853, "alpha": 94.74, "beta": 100.21, "gamma": 89.03}, "sites": [["Rh", "2i", 0.2281, 0.3879, 0.3859], ["P", "2i", 0.2944, 0.7308, 0.7339], ["S", "2i", 0.0581, 0.7283, 0.912], ["S", "2i", 0.0698, 0.7214, 0.457], ["S", "2i", 0.4329, 0.0853, 0.2534], ["S", "2i", 0.4613, 0.4455, 0.711]], "relaxed_in": "r²SCAN+rVV10", "starting_structure": "a calculated one from the Open Quantum Materials Database"}, "ground_state": {"method": "r²SCAN+rVV10", "program": "dft", "energy_above_hull_meV_per_atom": 81, "magnetic_order": "none"}, "notes_on_the_results": {"notes": ["The direction of the lowest principal value lies 36° from c.", "The conductivity would be 18% higher without four-phonon scattering, and 7% lower in the relaxation-time approximation.", "Our own correction for the longest sound waves, which phono3py's mesh samples poorly, gives 7% of the conductivity.", "The grains' walls are taken to scatter every phonon. The conductivity in grains includes 0.19 W/(m K) of tunnelling, which was calculated again with the walls' scattering added to the modes' widths. The values by axis within one grain include tunnelling.", "Tunnelling isn't calculated again for the mean values without four-phonon scattering and with one isotope of each element, but is held at 0.18 W/(m K).", "By the fitted force constants, the lowest optical mode at Γ is 71 cm⁻¹, with 68% of its kinetic energy on S (26% on S1 and 23% on S3), 20% on Rh and 12% on P; and the lowest mode of the waves that double the cell, at q = (0, 1/2, 1/2), is 21 cm⁻¹, moving the atoms mostly along a, with 48% of its kinetic energy on S (13% on S4 and 12% on S2), 40% on Rh and 12% on P. Under 40 cm⁻¹ the fit can be off by tens of cm⁻¹, and can hide a weak instability. A mode can be low because its atoms are heavy, so these shares needn't show which atom is held most loosely.", "A separate calculation of its harmonic spectrum, by frozen waves, found no imaginary mode at its own wavevectors.", "The remaining notes are on the crystal's structure and ground state.", "The crystal lies 81 meV per atom above another structure of this formula, one from our own calculations in space group C2/m."]}, "run_times": {"this_property": ["Drawing of randomly displaced supercells: 3 s on 4 vCPUs (AMD EPYC).", "r²SCAN+rVV10 single point, 146 runs: from 4 s (36 atoms, 2×2×2 k-mesh) to 27 s (60 atoms, 12 k-points) on 16 vCPUs, summing to 32 min.", "r²SCAN DFPT permittivity and Born charges with their ground state (12 atoms, 90 k-points, further k-points of its own for the field's response): 43 s on 16 vCPUs (Intel Xeon).", "phono3py and FourPhonon, phonon Boltzmann transport with three-phonon scattering and randomly sampled four-phonon processes, after a fit of force constants to given forces (12 atoms, 729 three-phonon q-points): 9.4 min on 16 vCPUs (AMD EPYC).", "Together these used 11 vCPU-hours."]}}